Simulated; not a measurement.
{"formula": "VNi7As2", "space_group": "I4/mmm", "property": "altermagnetism and spin splitting", "method": {"name": "r²SCAN", "program": "dft", "known_error": "Its classing of a given order agreed with a second analysis for all 137 antiferromagnets in our tests, so it is as sure as the calculated order and structure."}, "notes": ["The remaining notes are on the crystal's structure and ground state.", "r²SCAN can give a metal moments that are too large, or that the real one lacks, and can choose the wrong order."], "caution": "The crystal's structure or ground state is in some doubt; see the notes after the results.", "structure": {"cell": {"a": 3.58, "c": 19.198}, "sites": [["V", "2a", 0, 0, 0], ["Ni", "2b", 0, 0, 0.5], ["Ni", "4d", 0, 0.5, 0.25], ["Ni", "8g", 0, 0.5, 0.0903], ["As", "4e", 0, 0, 0.3293]], "relaxed_in": "r²SCAN", "starting_structure": "a calculated one from the Alexandria database"}, "values": {"is_altermagnet": false, "largest_spin_moment_within_a_sphere_μB": 0.73}, "ground_state": {"method": "r²SCAN", "program": "dft", "energy_above_hull_meV_per_atom": 49, "magnetic_order": "antiferromagnetic", "kind_of_order_is_decided_in_this_method": false}, "notes_on_the_results": {"notes": ["In the calculated order, spins are parallel out to 8.01 Å, and opposed in all of the V–V pairs at 9.93 Å and in none at 10.13 Å. The real crystal's pattern can be another.", "It isn't an altermagnet, since a translation takes one spin's atoms to the other's, which makes the two spins' bands the same at every k-point. None of the orders that were searched is one.", "The remaining notes are on the crystal's structure and ground state.", "The magnetic order is undecided, since the lowest states are too close to rank with confidence."]}}